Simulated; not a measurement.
{"formula": "Sn2GeSi", "space_group": "I-42d", "property": "orbital make-up of the electronic states", "method": {"name": "r²SCAN, with Löwdin's projections of the states", "program": "our DFT code", "known_error": "In our tests on 61 crystals, our DFT code and VASP agreed within 0.05 eV on a centre and 1 point on a share nine times in ten, but another choice of orbitals often changes a share by 10 to 60% of itself, and typically moves a centre by 0.1 eV, or by 0.3 for an early metal's d and 0.7 for a metal's p."}, "notes": ["Our DFT code projects the states on free atoms' orbitals, made orthogonal by Löwdin's method, and our own script averages over energy, so counts and shares are approximate.", "A shell's centre is the mean energy of the middle 80% of its filled states, over all its element's atoms, and its marks are the means around their 10% and 90% points. Its count includes its share of the bonds, so a formally empty shell has one too.", "Energies are from the valence-band top, and states are counted down to −17 eV. A shell may have gaps between its marks, so its centre is a mean and needn't be a level. Weight in a distant band can pull a mark far out, and the centre too.", "The shares of the highest filled and the lowest empty state are means over any states that are degenerate with them. Those within 0.3 eV can differ, since a flatter band nearby can outweigh that state.", "The rest of the states lies in shells that aren't named, such as most elements' outer s, or in no orbital, as between the atoms.", "These states are calculated without spin–orbit coupling, which would split Sn 5p, and could mix or swap the make-up of the band edges.", "The remaining notes are on the crystal's structure and ground state.", "The ground state's two gaps alone don't show whether spin–orbit coupling has inverted the bands.", "With spin–orbit coupling a gap in r²SCAN is usually too narrow, unless the bands are inverted, so it needn't be nearer the real one than the gap without."], "caution": "The crystal's structure or ground state is in some doubt; see the notes after the results.", "values": {"filled_shells": {"Sn 5s": {"electrons_per_atom": 1.3, "centre_eV": -8.07, "lower_mark_eV": -10.8, "upper_mark_eV": -4.5}, "Sn 5p": {"electrons_per_atom": 2.5, "centre_eV": -3.54, "lower_mark_eV": -8.8, "upper_mark_eV": -1.3}, "Ge 4s": {"electrons_per_atom": 1.4, "centre_eV": -9.0, "lower_mark_eV": -11.0, "upper_mark_eV": -5.1}, "Ge 4p": {"electrons_per_atom": 2.8, "centre_eV": -3.12, "lower_mark_eV": -7.6, "upper_mark_eV": -1.2}, "Si 3p": {"electrons_per_atom": 2.9, "centre_eV": -3.31, "lower_mark_eV": -7.6, "upper_mark_eV": -1.3}}, "shares_within_0.3_eV_of_the_valence_band_top_percent": {"Sn 5p": 36, "Ge 4p": 32, "Si 3p": 29, "the rest": 2}, "shares_within_0.3_eV_of_the_conduction_band_bottom_percent": {"Sn 5s": 29, "Sn 5p": 22, "Ge 4s": 17, "Si 3p": 9, "Ge 4p": 6, "the rest": 17}, "shares_of_the_highest_filled_state_percent": {"Sn 5p": 34, "Ge 4p": 33, "Si 3p": 31, "the rest": 2}, "shares_of_the_lowest_empty_state_percent": {"Sn 5s": 49, "Ge 4s": 24, "Sn 5p": 1, "the rest": 26}}, "structure": {"cell": {"a": 6.071, "c": 12.134}, "sites": [["Sn", "8d", 0.2558, 0.25, 0.125], ["Ge", "4a", 0, 0, 0], ["Si", "4b", 0, 0, 0.5]], "relaxed_in": "r²SCAN", "starting_structure": "a calculated one from the Alexandria database"}, "ground_state": {"method": "r²SCAN", "program": "our DFT code", "energy_above_hull_meV_per_atom": 91, "magnetic_order": "none"}, "notes_on_the_results": {"notes": ["The remaining notes are on the crystal's structure and ground state.", "In r²SCAN, a gap as narrow as this crystal's is often half the real one, or less."]}, "run_times": {"this_property": ["Our DFT code, r²SCAN single point with density of states (8 atoms, 6×6×6 k-mesh, 10×10×10 k-mesh for the density of states): 17 s on 16 vCPUs (AMD EPYC)."]}}